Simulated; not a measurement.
{"material": "amorphous Al₈₇La₁₃ oxide", "nominal_atomic_percent": {"Al": 34.8, "La": 5.2, "O": 60.0}, "how_its_cells_were_made": "The learned potential PET-MAD-S 1.6 cooled 6 melts of about 100 atoms (starting temperature 3200 to 3600 K) at 70 to 78 K/ps, with its pressure corrected to DFT's, to 45% of their starting temperature, and then to 300 K in a few ps. VASP, in r²SCAN+rVV10 without spin, then relaxed each glass's atoms and volume at 0 K. Springs kept the hot anions from pairing. So fast a quench leaves more disorder than a real glass has, and the composition may really crystallise or unmix.", "cells": 6, "density": {"method": "The volume that VASP's r²SCAN+rVV10 gave after the learned potential's quench.", "known_error": "It was 4% from the measured density (root mean square) in 45 oxide glasses and dense films.", "g_per_cm3": 3.7}, "thermal_conductivity": {"method": "Calculated by the harmonic theory of Allen and Feldman, in r²SCAN+rVV10 without spin, by our plane-wave PAW DFT code. That relaxed each cell's atoms again at its volume, to 0.003 eV/Å, and found its force constants by perturbation theory, at 500 eV and Γ. They were interpolated to 4×4×4 wavevectors, with the long-ranged forces of the Born charges. A mode's diffusivity sums its couplings to the others by the heat flux, and we gave that sum's delta function a Gaussian's standard deviation of 1.4 meV, which is four spacings of the lower half of the modes. The modes have Bose–Einstein statistics, and the structure is frozen at every temperature. Anharmonicity, the long free paths of sound waves, any electrons' heat and a film's interfaces are left out.", "known_error": "It usually reads low, and it failed its check on films. For about 55 bulk oxide glasses at room temperature, it gave a median 0.8 of the measured value, and 0.65 to 1.1 for eight in ten. About a quarter of those were measured as diffusivities, which we multiplied by our own heat capacities. For 19 oxide and nitride films the median was 0.8 too, but that range was 0.5 to 1.6, and it predicted the changes between one laboratory's films no better than assuming none. In–Zn and In–Ga–Zn oxides read 0.45 to 0.75, and no oxide of Hf or Zr could be checked. Other temperatures are nearly unchecked, and the cold values can be much lower still, as Si₃N₄'s was at 100 K.", "numerical_tests": "In tests on three to fourteen oxide cells each, other k-points, a higher cutoff or HSE06 moved the value at 300 K by under 2%. Twice the atoms moved Al₂O₃'s by 2%, and SiO₂'s by −1 ± 8%. VASP's force constants, with our own sum, agreed within 3% in two cells.", "at_300_k_w_per_m_k": 1.2, "its_standard_error_over_the_cells": 0.02, "by_cell_at_300_k_w_per_m_k": {"1": 1.17, "2": 1.12, "3": 1.22, "4": 1.23, "5": 1.21, "6": 1.23}, "thermal_diffusivity_at_300_k_mm2_per_s": 0.51, "by_temperature_w_per_m_k": {"100 K": 0.467, "150 K": 0.732, "200 K": 0.935, "250 K": 1.09, "300 K": 1.2, "400 K": 1.34, "500 K": 1.42, "600 K": 1.47}}, "minimum_thermal_conductivity": {"method": "Cahill and Pohl's formula, for comparison, with the speeds of sound from Voigt's averages of VASP's r²SCAN+rVV10 elastic constants. For those a learned potential proposed how the ions follow a strain.", "known_error": "For about 75 oxides and nitrides, the value at 300 K was a median 1.0 times the measured one, and 0.7 to 1.6 for eight in ten. Such cells' Young's moduli average about a fifth under the measured ones, so the speeds are probably a tenth low.", "longitudinal_and_transverse_speeds_km_per_s": [6.77, 3.67], "at_300_k_w_per_m_k": 1.2, "at_high_temperature_w_per_m_k": 1.5}, "thermodynamics": {"method": "Our harmonic sums over the same r²SCAN+rVV10 modes of our DFT code, at constant volume.", "known_error": "They weren't checked against measurements. They leave out anharmonicity, expansion, the glass transition and the configurational entropy.", "heat_capacity_j_per_g_k": {"100 K": 0.205, "150 K": 0.342, "200 K": 0.461, "250 K": 0.559, "300 K": 0.635, "400 K": 0.74, "500 K": 0.804, "600 K": 0.844}, "vibrational_entropy_at_300_k_j_per_k_and_mole_of_atoms": 14.9, "zero_point_energy_mev_per_atom": 86.0}, "vibrations": {"method": "Our sums over the same harmonic r²SCAN+rVV10 modes and Allen–Feldman diffusivities of our DFT code, with the cells pooled. A participation ratio is 1 where all atoms share a mode's energy equally.", "known_error": "They weren't checked against measurements. In four cells of various glasses, VASP's wavenumbers agreed within about 5 cm⁻¹ (root mean square). So small a cell describes the lowest band poorly, and overstates a localised mode's participation ratio.", "columns": ["per cent of the modes", "their mean diffusivity in mm²/s", "per cent of the conductivity at 300 K", "their mean participation ratio at Γ", "per cent of the infrared intensity at Γ, by the Born charges of every cell"], "by_wavenumber_per_cm": {"0 to 100": [4.7, 0.75, 10.2, 0.12, 1.1], "100 to 200": [11.8, 0.595, 19.7, 0.39, 3.3], "200 to 300": [14.7, 0.593, 22.8, 0.5, 5.4], "300 to 400": [14.4, 0.564, 19.1, 0.49, 11.0], "400 to 500": [12.0, 0.484, 11.8, 0.46, 11.0], "500 to 600": [10.6, 0.382, 6.9, 0.4, 13.6], "600 to 700": [10.7, 0.293, 4.4, 0.34, 20.3], "700 to 800": [9.6, 0.266, 2.8, 0.28, 18.8], "800 to 900": [7.7, 0.252, 1.7, 0.21, 11.2], "900 to 1000": [3.4, 0.202, 0.5, 0.1, 3.8], "1000 to 1100": [0.2, 0.055, 0.0, 0.02, 0.5]}}, "dielectric_response": {"method": "Perturbation theory in r²SCAN+rVV10 by our DFT code, on a shifted 2×2×2 mesh, with the ions' part from the harmonic modes at Γ. One soft mode can dominate that part in a cell, so these are medians over every cell.", "known_error": "These weren't themselves checked against measurements. In 356 oxide cells both constants were a median 2% above those of a method in VASP, whose static constant erred by about 25% against measured oxides. That one was 1.6 to 1.8 times too high for five of nine films with much La or Zr, and only 0.4 to 0.6 of the four highest measured constants, those of Nb₂O₅, SrTa₂O₆, LaLuO₃ and a bismuth borate.", "electronic_dielectric_constant": 2.98, "static_dielectric_constant": 10.9, "mean_born_charges_e": {"Al": 2.73, "La": 3.93, "O": -1.92}}, "run_times": ["r²SCAN+rVV10 relaxation, perturbation theory with a field and Allen–Feldman sums in our DFT code, 6 runs (100 atoms): 327 to 391 s each on 16 vCPUs (AMD EPYC)."]}